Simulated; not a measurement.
{"formula": "YSF", "space_group": "P4/nmm", "property": "Seebeck coefficient against doping and temperature", "of": {"carriers": "holes"}, "method": {"name": "Boltzmann equation at a constant relaxation time, on r²SCAN's bands with spin–orbit coupling", "program": "The DFT code and BoltzTraP2 26.3.1"}, "notes": ["BoltzTraP2 interpolated the bands from 126 k-points that symmetry leaves distinct, and misses further points near the edges by about 3 meV.", "Each mass is that of one parabolic band with as many holes and the same conductivity or Seebeck coefficient.", "The values without an axis are for grains of all orientations side by side.", "While one sign of carrier conducts, the coefficient depends on how the relaxation time changes with energy, and not on its length. The second set of values has scattering in proportion to the density of states, which in doped crystals missed measurements by more, nearly always falling short, and sometimes had the wrong sign.", "Doping only moves the Fermi level in the static crystal's bands, which is crude at 10²¹ per cm³. Phonon drag and polarons are left out, and whether the crystal can be so doped or so heated isn't calculated.", "The remaining notes are on the crystal's structure and ground state.", "The gap in r²SCAN is typically 20 to 30% too narrow, by our tests."], "caution": "Some of these results are doubtful; see the notes after them.", "structure": {"origin_choice": 2, "cell": {"a": 3.777, "c": 6.822}, "sites": [["Y", "2c", 0.25, 0.25, 0.227], ["S", "2c", 0.25, 0.25, 0.6457], ["F", "2a", 0.75, 0.25, 0]], "relaxed_in": "r²SCAN", "starting_structure": "a calculated one from the Materials Project"}, "values": {"net_doping_per_cm3": [1e+18, 1e+19, 1e+20, 1e+21], "seebeck_coefficient_microvolt_per_K": {"300 K": [530, 336, 168, 69], "600 K": [666, 468, 280, 133], "900 K": [746, 549, 354, 184]}, "seebeck_coefficient_with_scattering_by_density_of_states_microvolt_per_K": {"300 K": [439, 246, 87, -3], "600 K": [558, 361, 174, 41], "900 K": [637, 439, 246, 93]}, "seebeck_coefficient_by_axis_microvolt_per_K": {"a": {"300 K": [529, 335, 166, 63], "600 K": [660, 463, 274, 130], "900 K": [743, 546, 352, 184]}, "c": {"300 K": [565, 374, 238, 128], "600 K": [752, 554, 361, 163], "900 K": [782, 583, 385, 181]}}, "conductivity_over_relaxation_time_1e18_per_ohm_m_s": {"300 K": [0.037, 0.37, 3.4, 21], "600 K": [0.027, 0.27, 2.5, 19], "900 K": [0.021, 0.21, 2.0, 17]}, "conductivity_over_relaxation_time_by_axis_1e18_per_ohm_m_s": {"a": {"300 K": [0.054, 0.53, 4.9, 29], "600 K": [0.038, 0.38, 3.6, 26], "900 K": [0.029, 0.29, 2.8, 23]}, "c": {"300 K": [0.0035, 0.035, 0.34, 6.6], "600 K": [0.0048, 0.048, 0.49, 6.0], "900 K": [0.005, 0.05, 0.5, 5.1]}}, "undoped_seebeck_coefficient_microvolt_per_K": {"900 K": -521}, "undoped_seebeck_coefficient_with_scattering_by_density_of_states_microvolt_per_K": {"900 K": -952}, "undoped_seebeck_coefficient_by_axis_microvolt_per_K": {"a": {"900 K": -494}, "c": {"900 K": -712}}, "undoped_conductivity_over_relaxation_time_1e18_per_ohm_m_s": {"900 K": 0.00016}, "undoped_conductivity_over_relaxation_time_by_axis_1e18_per_ohm_m_s": {"a": {"900 K": 0.00021}, "c": {"900 K": 5.9e-05}}, "undoped_carriers_of_each_sign_per_cm3": {"900 K": 1800000000000000.0}, "fermi_level_below_the_valence_band_top_eV": {"300 K": [-0.09, -0.03, 0.05, 0.17], "600 K": [-0.26, -0.14, -0.01, 0.15], "900 K": [-0.46, -0.28, -0.1, 0.11]}, "conductivity_mass_in_electron_masses": {"300 K": [0.76, 0.77, 0.84, 1.3], "600 K": [1.1, 1.1, 1.1, 1.5], "900 K": [1.4, 1.4, 1.4, 1.6]}, "seebeck_mass_in_electron_masses": {"300 K": [1.3, 1.4, 1.6, 2.4], "600 K": [1.9, 1.9, 2.0, 2.6], "900 K": [2.4, 2.4, 2.4, 2.8]}, "highest_power_factor_over_relaxation_time_1e10_W_per_m_K2_s": {"300 K": 11, "600 K": 34, "900 K": 58}, "doping_at_that_power_factor_per_cm3": {"300 K": 3e+20, "600 K": 1e+21, "900 K": 1e+21}, "seebeck_coefficient_at_that_power_factor_microvolt_per_K": {"300 K": 112, "600 K": 133, "900 K": 184}, "gap_of_these_bands_eV": 1.73}, "ground_state": {"method": "r²SCAN", "program": "dft", "energy_above_hull_meV_per_atom": 0, "magnetic_order": "none"}, "notes_on_the_results": {"notes": ["The bands have a gap of 1.73 eV, against a gap of 1.77 eV without spin–orbit coupling.", "Within 0.3 eV of their top, the valence bands have maxima at Γ (one valley), at Γ (one valley, 0.07 eV lower) and at Γ (one valley, 0.25 eV lower).", "The undoped values hang on the gap, and the coefficient above all on the assumption that electrons and holes have the same relaxation time. At 900 K they hold only for a perfect crystal, since a real one's defects can outnumber so few carriers. At 900 K the coefficient can be tens of μV/K off, since the sums count no state over 18 kT from the Fermi level. At 300 and 600 K the gap is too wide for the sums to give them.", "The highest power factor is sought among the dopings of 10¹⁷ to 10²¹ per cm³ that give the coefficient the carriers' own sign, and leave the Fermi level within 0.5 eV of the gap. At 600 and 900 K it is still rising at one of those limits.", "The remaining notes are on the crystal's structure and ground state.", "Only estimates put some other structures of this formula higher, so one may still be lower. They rest partly on a stored DFT result in the DFT code's r²SCAN, and partly on a structure that a learned potential relaxed, and DFT didn't."], "on_the_method": {"known_error": "In our only tests with gaps over 1 eV in r²SCAN, on three oxides and TiCoSb, whose gaps reach 2.2 eV, it fell short of all 14 measured coefficients, typically by a third."}}, "run_times": {"this_property": ["r²SCAN+SOC single point with band energies, 2 runs (6 atoms, 100 k-points): 10 s (bands at 38 k-points) and 13 s (bands at 50 k-points) on 4 vCPUs (AMD EPYC).", "r²SCAN+SOC single point with band energies (6 atoms, 100 k-points, bands at 62 k-points): 8 s on 16 vCPUs (AMD EPYC).", "BoltzTraP2, band interpolation and Boltzmann transport (6 atoms, 5 bands, 126 irreducible k-points): 5 s on 4 vCPUs (AMD EPYC).", "BoltzTraP2, band interpolation and search for valleys (6 atoms, 5 bands, 126 irreducible k-points): 3 s on 4 vCPUs (AMD EPYC).", "Together these used 4.2 vCPU-minutes."]}}